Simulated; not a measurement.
{"formula": "SiO2", "space_group": "Cmcm", "property": "orbital make-up of the electronic states", "method": {"name": "r²SCAN, with Löwdin's projections of the states", "program": "our DFT code", "known_error": "In our tests on 61 crystals, our DFT code and VASP agreed within 0.05 eV on a centre and 1 point on a share nine times in ten, but another choice of orbitals often changes a share by 10 to 60% of itself, and typically moves a centre by 0.1 eV, or by 0.3 for an early metal's d and 0.7 for a metal's p."}, "notes": ["Our DFT code projects the states on free atoms' orbitals, made orthogonal by Löwdin's method, and our own script averages over energy, so counts and shares are approximate.", "A shell's centre is the mean energy of the middle 80% of its filled states, over all its element's atoms, and its marks are the means around their 10% and 90% points. Its count includes its share of the bonds, so a formally empty shell has one too.", "What a shell has below the lowest energy that is counted, as in the 2s bands of N, O and F, is left out, so its count can be short.", "Energies are from the valence-band top, and states are counted down to −12 eV. A shell may have gaps between its marks, so its centre is a mean and needn't be a level. Weight in a distant band can pull a mark far out, and the centre too.", "The shares of the highest filled and the lowest empty state are means over any states that are degenerate with them. Those within 0.3 eV can differ, since a flatter band nearby can outweigh that state.", "The remaining notes are on the crystal's structure and ground state.", "The gap in r²SCAN is typically 20 to 30% too narrow, by our tests."], "caution": "Some of these results are doubtful; see the notes after them.", "values": {"filled_shells": {"Si 3p": {"electrons_per_atom": 0.9, "centre_eV": -4.81, "lower_mark_eV": -7.1, "upper_mark_eV": -2.0}, "O 2p": {"electrons_per_atom": 5.2, "centre_eV": -2.91, "lower_mark_eV": -7.1, "upper_mark_eV": -0.6}}, "shares_within_0.3_eV_of_the_valence_band_top_percent": {"O 2p": 99, "the rest": 1}, "shares_within_0.3_eV_of_the_conduction_band_bottom_percent": {"Si 3p": 8, "O 2p": 3, "the rest": 90}, "shares_of_the_highest_filled_state_percent": {"O 2p": 99, "the rest": 1}, "shares_of_the_lowest_empty_state_percent": {"O 2p": 2, "Si 3p": 1, "the rest": 98}}, "structure": {"cell": {"a": 14.033, "b": 17.789, "c": 5.235}, "sites": [["Si", "4c", 0, 0.1221, 0.25], ["Si", "4c", 0, 0.7731, 0.25], ["Si", "8g", 0.2044, 0.0483, 0.25], ["Si", "8g", 0.2063, 0.7108, 0.25], ["O", "8d", 0.25, 0.25, 0], ["O", "8e", 0.2296, 0, 0], ["O", "8f", 0, 0.1743, 0.5002], ["O", "8g", 0.0923, 0.7197, 0.25], ["O", "8g", 0.0925, 0.0689, 0.25], ["O", "8g", 0.2312, 0.6229, 0.25]], "relaxed_in": "r²SCAN", "starting_structure": "a calculated one from the Materials Project"}, "ground_state": {"method": "r²SCAN", "program": "our DFT code", "energy_above_hull_meV_per_atom": 20, "magnetic_order": "none"}, "notes_on_the_results": {"notes": ["The rest of the states lies in shells that aren't named, such as most elements' outer s, or in no orbital, as between the atoms. At the conduction-band bottom it is so large that the named shells are a poor description.", "The remaining notes are on the crystal's structure and ground state.", "The crystal lies 20 meV per atom above another structure of this formula, a measured one (COD 9005017) in space group P3_221."]}, "run_times": {"this_property": ["Our DFT code, r²SCAN single point with density of states (36 atoms, 45 k-points, 275-point k-mesh for the density of states): 58 s on 16 vCPUs (AMD EPYC)."]}}